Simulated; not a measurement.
{"formula": "BaRh4B4", "space_group": "P4_2/n", "property": "Bader charges", "method": {"name": "r²SCAN, with Bader's analysis of the density", "program": "our DFT code", "known_error": "In our tests on over 100 crystals, our DFT code's and VASP's mean charges of an element differed by 0.01 e in the median, and by about 0.3 e at most, in perchlorates, where our DFT code's match a calculation with all the electrons."}, "notes": ["A Bader charge is not an oxidation state: in a salt it's usually smaller, and in an alloy it also counts how the atoms share the space.", "Our own script averages the atoms' charges, and gives any maximum of the density on a bond between two like atoms of a non-metal or metalloid to those atoms.", "Electrons between the atoms, as in an electride, count as an atom's unless the density has a maximum there."], "structure": {"origin_choice": 2, "cell": {"a": 7.745, "c": 3.959}, "sites": [["Ba", "2a", 0.25, 0.25, 0.25], ["Rh", "8g", 0.099, 0.6386, 0.1465], ["B", "8g", 0.0387, 0.9119, 0.1465]], "relaxed_in": "r²SCAN", "starting_structure": "a calculated one from the Alexandria database"}, "values": {"mean_charges_e": {"Ba": 1.27, "Rh": -0.29, "B": -0.03}, "mean_basin_volumes_Å3": {"Ba": 21.5, "Rh": 15.9, "B": 8.4}}, "ground_state": {"method": "r²SCAN", "program": "our DFT code", "energy_above_hull_meV_per_atom": 55, "magnetic_order": "none"}, "run_times": {"this_property": ["Our DFT code, r²SCAN single point with Bader charges (18 atoms, 400 k-points): 16 s on 16 vCPUs (AMD EPYC)."]}}